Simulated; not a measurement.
{"formula": "Cs3Sb2Cl9", "space_group": "P-3m1", "property": "Bader charges", "method": {"name": "r²SCAN+rVV10, with Bader's analysis of the density", "program": "our DFT code", "known_error": "In our tests on over 100 crystals, our DFT code's and VASP's mean charges of an element differed by 0.01 e in the median, and by about 0.3 e at most, in perchlorates, where our DFT code's match a calculation with all the electrons."}, "notes": ["Sites are numbered by element in the order of the structure's list, and are given only where an element's atoms differ by 0.05 e or more.", "A Bader charge is not an oxidation state: in a salt it's usually smaller, and in an alloy it also counts how the atoms share the space.", "Our own script averages the atoms' charges, and gives any maximum of the density on a bond between two like atoms of a non-metal or metalloid to those atoms.", "The values leave out spin–orbit coupling.", "The remaining notes are on the crystal's structure and ground state.", "The gap of a halide in r²SCAN+rVV10 is typically 25 to 35% too narrow, by our tests.", "With spin–orbit coupling a gap in r²SCAN+rVV10 is usually too narrow, so it needn't be nearer the real one than the gap without."], "structure": {"cell": {"a": 7.497, "c": 9.231}, "sites": [["Cs", "1a", 0, 0, 0], ["Cs", "2d", "1/3", "2/3", 0.3311], ["Sb", "2d", "1/3", "2/3", 0.8094], ["Cl", "3e", 0.5, 0, 0], ["Cl", "6i", 0.1714, 0.8286, 0.6611]], "relaxed_in": "r²SCAN+rVV10", "starting_structure": "a calculated one from the Materials Project"}, "values": {"mean_charges_e": {"Cs": 0.89, "Sb": 1.67, "Cl": -0.67}, "charges_of_unlike_sites_e": {"Cl1": -0.71, "Cl2": -0.65}, "mean_basin_volumes_Å3": {"Cs": 38.5, "Sb": 18.1, "Cl": 33.0}}, "ground_state": {"method": "r²SCAN+rVV10", "program": "our DFT code", "energy_above_hull_meV_per_atom": 0, "magnetic_order": "none"}, "run_times": {"this_property": ["Our DFT code, r²SCAN+rVV10 single point with Bader charges (14 atoms, 100 k-points): 25 s on 4 vCPUs (AMD EPYC)."]}}